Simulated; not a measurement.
{"formula": "Mg2SnGeP4", "space_group": "I-4", "property": "Seebeck coefficient against doping and temperature", "of": {"carriers": "electrons"}, "method": {"name": "Boltzmann equation at a constant relaxation time, on r²SCAN's bands with spin–orbit coupling", "program": "The DFT code and BoltzTraP2 26.3.1"}, "notes": ["BoltzTraP2 interpolated the bands from 424 k-points that symmetry leaves distinct, and misses further points near the edges by about 1 meV.", "Each mass is that of one parabolic band with as many electrons and the same conductivity or Seebeck coefficient.", "The values without an axis are for grains of all orientations side by side.", "While one sign of carrier conducts, the coefficient depends on how the relaxation time changes with energy, and not on its length. The second set of values has scattering in proportion to the density of states, which in doped crystals missed measurements by more, nearly always falling short, and sometimes had the wrong sign.", "Doping only moves the Fermi level in the static crystal's bands, which is crude at 10²¹ per cm³. Phonon drag and polarons are left out, and whether the crystal can be so doped or so heated isn't calculated.", "The remaining notes are on the crystal's structure and ground state.", "The gap in r²SCAN is typically 20 to 30% too narrow, by our tests."], "caution": "Some of these results are doubtful; see the notes after them.", "values": {"net_doping_per_cm3": [1e+18, 1e+19, 1e+20, 1e+21], "seebeck_coefficient_microvolt_per_K": {"300 K": [-551, -354, -173, -60], "600 K": [-657, -459, -268, -116], "900 K": [-724, -526, -331, -158]}, "seebeck_coefficient_with_scattering_by_density_of_states_microvolt_per_K": {"300 K": [-472, -280, -122, -10], "600 K": [-581, -384, -195, -42], "900 K": [-641, -443, -249, -79]}, "seebeck_coefficient_by_axis_microvolt_per_K": {"a": {"300 K": [-552, -356, -176, -66], "600 K": [-665, -467, -276, -124], "900 K": [-734, -536, -340, -167]}, "c": {"300 K": [-548, -352, -168, -50], "600 K": [-644, -447, -254, -100], "900 K": [-706, -508, -312, -140]}}, "conductivity_over_relaxation_time_1e18_per_ohm_m_s": {"300 K": [0.05, 0.49, 4.7, 39], "600 K": [0.043, 0.43, 4.2, 36], "900 K": [0.037, 0.37, 3.6, 32]}, "conductivity_over_relaxation_time_by_axis_1e18_per_ohm_m_s": {"a": {"300 K": [0.045, 0.44, 4.2, 38], "600 K": [0.04, 0.4, 3.9, 35], "900 K": [0.036, 0.36, 3.6, 32]}, "c": {"300 K": [0.061, 0.6, 5.7, 40], "600 K": [0.049, 0.49, 4.7, 36], "900 K": [0.04, 0.39, 3.8, 31]}}, "undoped_seebeck_coefficient_microvolt_per_K": {"900 K": -101}, "undoped_seebeck_coefficient_with_scattering_by_density_of_states_microvolt_per_K": {"900 K": -1}, "undoped_seebeck_coefficient_by_axis_microvolt_per_K": {"a": {"900 K": -109}, "c": {"900 K": -85}}, "undoped_conductivity_over_relaxation_time_1e18_per_ohm_m_s": {"900 K": 0.00011}, "undoped_conductivity_over_relaxation_time_by_axis_1e18_per_ohm_m_s": {"a": {"900 K": 0.00011}, "c": {"900 K": 0.00012}}, "undoped_carriers_of_each_sign_per_cm3": {"900 K": 1600000000000000.0}, "fermi_level_above_the_conduction_band_bottom_eV": {"300 K": [-0.1, -0.03, 0.04, 0.2], "600 K": [-0.26, -0.14, -0.01, 0.17], "900 K": [-0.45, -0.27, -0.09, 0.14]}, "conductivity_mass_in_electron_masses": {"300 K": [0.57, 0.57, 0.6, 0.73], "600 K": [0.65, 0.66, 0.67, 0.79], "900 K": [0.76, 0.76, 0.77, 0.88]}, "seebeck_mass_in_electron_masses": {"300 K": [1.6, 1.6, 1.6, 2.1], "600 K": [1.8, 1.8, 1.8, 2.2], "900 K": [2.0, 2.0, 2.0, 2.2]}, "highest_power_factor_over_relaxation_time_1e10_W_per_m_K2_s": {"300 K": 15, "600 K": 48, "900 K": 80}, "doping_at_that_power_factor_per_cm3": {"300 K": 2e+20, "600 K": 1e+21, "900 K": 1e+21}, "seebeck_coefficient_at_that_power_factor_microvolt_per_K": {"300 K": -130, "600 K": -116, "900 K": -158}, "gap_of_these_bands_eV": 1.87}, "structure": {"cell": {"a": 5.827, "c": 11.085}, "sites": [["Mg", "2a", 0, 0, 0], ["Mg", "2c", 0, 0.5, 0.25], ["Sn", "2b", 0, 0, 0.5], ["Ge", "2d", 0, 0.5, 0.75], ["P", "8g", 0.2329, 0.2652, 0.6309]], "relaxed_in": "r²SCAN", "starting_structure": "a calculated one from the Open Quantum Materials Database"}, "ground_state": {"method": "r²SCAN", "program": "dft", "energy_above_hull_meV_per_atom": 7, "magnetic_order": "none"}, "notes_on_the_results": {"notes": ["The bands have a gap of 1.87 eV, against a gap of 1.88 eV without spin–orbit coupling.", "Within 0.3 eV of their bottom, the conduction bands have minima at a point near k = (0.01, 0.13, 1) (4 valleys), at the zone-boundary point k = (0.5, 0.5, 0) (2 valleys, 0.02 eV higher), at Γ (one valley, 0.03 eV higher), at the zone-boundary point k = (0, 0, 1) (one valley, 0.12 eV higher) and further off at other points. Here k is in the reciprocal axes of the conventional cell. Valleys with a barrier of under 15 meV between them count as one.", "The undoped values hang on the gap, and the coefficient above all on the assumption that electrons and holes have the same relaxation time. At 900 K they hold only for a perfect crystal, since a real one's defects can outnumber so few carriers. At 900 K the coefficient can be tens of μV/K off, since the sums count no state over 18 kT from the Fermi level. At 300 and 600 K the gap is too wide for the sums to give them.", "The highest power factor is sought among the dopings of 10¹⁷ to 10²¹ per cm³ that give the coefficient the carriers' own sign, and leave the Fermi level within 0.5 eV of the gap. At 600 and 900 K it is still rising at one of those limits."], "on_the_method": {"known_error": "In our only tests with gaps over 1 eV in r²SCAN, on three oxides and TiCoSb, whose gaps reach 2.2 eV, it fell short of all 14 measured coefficients, typically by a third."}}, "run_times": {"this_property": ["r²SCAN+SOC single point with band energies, 2 runs (8 atoms, 4×4×4 k-mesh): 16 s (bands at 3 k-points) and 28 s (bands at 34 k-points) on 4 vCPUs (Intel Xeon 6975P-C).", "r²SCAN+SOC single point with band energies (8 atoms, 4×4×4 k-mesh, bands at 158 k-points): 34 s on 16 vCPUs (AMD EPYC).", "r²SCAN+SOC single point with band energies (8 atoms, 4×4×4 k-mesh, bands at 265 k-points): 4 s on one H100 GPU.", "BoltzTraP2, band interpolation and Boltzmann transport (8 atoms, 18 bands, 424 irreducible k-points): 15 s on 4 vCPUs (AMD EPYC).", "BoltzTraP2, band interpolation and search for valleys (8 atoms, 18 bands, 424 irreducible k-points): 17 s on 4 vCPUs (Intel Xeon).", "Together these used 14 vCPU-minutes and 4 s of an H100."]}}